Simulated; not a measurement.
{"series": "Capture at the (0/-1) level of Re on a cation's site, in several hosts", "what_changes": "the host", "about": "These values are gathered from the members' own records, and the series may have further members that aren't given here. A pair of members is compared in the methods that have both. The methods disagree on it if two put it in opposite orders, each by more than any stated margin, and it's otherwise too close to tell if one is within that margin. Signs are counted likewise. A percentage is null where the mean size is within the margin. Agreement between methods doesn't show that they're right.", "quantities": [{"quantity": "the level above the valence band, in eV", "methods_and_checks": ["DFT, in supercells of 120 to 224 sites, with the screened hybrid HSE06, r²SCAN with 1/ε∞ of exact exchange (DD-r²SCAN), the middle-range hybrid HISS and plain r²SCAN. Each has its own band edges and its own curves, along the line between the two charges' minima. A small v is a vacancy. HSE06's levels passed their lab check, missing 55 measured ones, mostly in Si, Ge and GaN, by 0.13 eV on average (10% of the gap), while HISS's and r²SCAN's failed it. HSE06's differences within a host missed by 0.14 eV, nearly their own mean size, its only three in oxides were about 0.4 eV too shallow, and no gate oxide or silicon nitride was checked."], "members": [{"member": "Re_W in bulk 2H-WSe₂", "note": "Its own record has further notes. It's outside the gap in r²SCAN.", "HSE06": 1.39, "DD-r²SCAN": 1.4, "HISS": 1.42, "r²SCAN": 1.17}, {"member": "Re_Ga in zinc-blende GaP", "HSE06": 1.81, "DD-r²SCAN": 1.82, "HISS": 2.04}, {"member": "Re_Ti in rutile TiO₂", "note": "Its own record has further notes.", "HSE06": 3.12, "DD-r²SCAN": 3.15, "HISS": 3.4}, {"member": "Re_Zr in monoclinic ZrO₂", "HSE06": 4.64, "DD-r²SCAN": 5.08, "HISS": 5.24, "r²SCAN": 3.89}, {"member": "Re_Hf in monoclinic HfO₂", "HSE06": 4.66, "DD-r²SCAN": 5.16, "HISS": 5.26, "r²SCAN": 3.93}, {"member": "Re_Si in β-Si₃N₄", "HSE06": 3.46, "DD-r²SCAN": 4.06, "HISS": 3.97, "r²SCAN": 2.93}, {"member": "Re_Mg in rock-salt MgO", "note": "Its own record has further notes.", "HSE06": 5.51, "DD-r²SCAN": 6.75, "HISS": 6.32, "r²SCAN": 4.75}, {"member": "Re_Si in α-quartz SiO₂", "note": "Its own record has further notes.", "HSE06": 5.84, "DD-r²SCAN": 7.35, "HISS": 6.47, "r²SCAN": 5.0}, {"member": "Re_Al in α-Al₂O₃", "note": "Its own record has further notes.", "HSE06": 6.04, "DD-r²SCAN": 7.17, "HISS": 6.76, "r²SCAN": 5.29}]}, {"quantity": "the mean of the two charges' relaxation energies, in eV", "methods_and_checks": ["DFT, in supercells of 120 to 224 sites, with the screened hybrid HSE06, r²SCAN with 1/ε∞ of exact exchange (DD-r²SCAN), the middle-range hybrid HISS and plain r²SCAN. Each has its own band edges and its own curves, along the line between the two charges' minima. A small v is a vacancy. These missed their lab check: 20 in HSE06, mostly in GaN, were too large by 0.17 eV on average (53% of their mean), as an offset and not a factor, though changes within a host were good to 28%."], "members": [{"member": "Re_W in bulk 2H-WSe₂", "note": "Its own record has further notes. r²SCAN's rests on an extended curve.", "HSE06": 0.2, "DD-r²SCAN": 0.16, "HISS": 0.23}, {"member": "Re_Ga in zinc-blende GaP", "HSE06": 0.17, "DD-r²SCAN": 0.17}, {"member": "Re_Ti in rutile TiO₂", "note": "Its own record has further notes. HSE06's, DD-r²SCAN's and HISS's rest on an extended curve.", "HSE06": 0.83, "DD-r²SCAN": 0.71, "HISS": 1.07}, {"member": "Re_Zr in monoclinic ZrO₂", "note": "r²SCAN's rests on an extended curve.", "HSE06": 0.77, "DD-r²SCAN": 0.81, "HISS": 0.89, "r²SCAN": 0.64}, {"member": "Re_Hf in monoclinic HfO₂", "HSE06": 0.83, "DD-r²SCAN": 0.87, "HISS": 0.92, "r²SCAN": 0.74}, {"member": "Re_Si in β-Si₃N₄", "HSE06": 0.67, "DD-r²SCAN": 0.69, "HISS": 0.71, "r²SCAN": 0.64}, {"member": "Re_Mg in rock-salt MgO", "note": "Its own record has further notes.", "HSE06": 1.19, "DD-r²SCAN": 1.24, "HISS": 1.24, "r²SCAN": 1.15}, {"member": "Re_Si in α-quartz SiO₂", "note": "Its own record has further notes.", "HSE06": 1.43, "DD-r²SCAN": 1.51, "HISS": 1.49, "r²SCAN": 1.36}, {"member": "Re_Al in α-Al₂O₃", "note": "Its own record has further notes.", "HSE06": 1.12, "DD-r²SCAN": 1.19, "HISS": 1.16, "r²SCAN": 1.14}]}, {"quantity": "the classical barrier to capturing an electron, in eV, where the level is in the gap and the curves give one under 2.5", "methods_and_checks": ["DFT, in supercells of 120 to 224 sites, with the screened hybrid HSE06, r²SCAN with 1/ε∞ of exact exchange (DD-r²SCAN), the middle-range hybrid HISS and plain r²SCAN. Each has its own band edges and its own curves, along the line between the two charges' minima. A small v is a vacancy. These missed their lab check: half of 16 in HSE06 were 0.12 to 2.3 eV where the measured activation energy is under 0.09, so a high one doesn't show that the real capture is slow."], "members": [{"member": "Re_W in bulk 2H-WSe₂", "note": "Its own record has further notes.", "HSE06": 0.03, "DD-r²SCAN": 0.02, "HISS": 0.01}, {"member": "Re_Ga in zinc-blende GaP", "note": "HSE06's, DD-r²SCAN's, HISS's and r²SCAN's rest on an extended curve.", "r²SCAN": 0.06}, {"member": "Re_Ti in rutile TiO₂", "note": "Its own record has further notes. HSE06's, DD-r²SCAN's and HISS's rest on an extended curve.", "HSE06": 0.08, "DD-r²SCAN": 0.04, "HISS": 0.02}, {"member": "Re_Zr in monoclinic ZrO₂", "note": "DD-r²SCAN's and r²SCAN's rest on an extended curve.", "HSE06": 0.0, "DD-r²SCAN": 0.01, "HISS": 0.0, "r²SCAN": 0.05}, {"member": "Re_Hf in monoclinic HfO₂", "HSE06": 0.02, "HISS": 0.05, "r²SCAN": 0.0}, {"member": "Re_Si in β-Si₃N₄"}, {"member": "Re_Mg in rock-salt MgO", "note": "Its own record has further notes.", "HSE06": 0.01, "DD-r²SCAN": 0.08, "HISS": 0.01, "r²SCAN": 0.01}, {"member": "Re_Si in α-quartz SiO₂", "note": "Its own record has further notes. HSE06's, DD-r²SCAN's, HISS's and r²SCAN's rest on an extended curve.", "HSE06": 0.04, "r²SCAN": 0.01}, {"member": "Re_Al in α-Al₂O₃", "note": "Its own record has further notes. r²SCAN's rests on an extended curve."}]}, {"quantity": "the classical barrier to capturing a hole, in eV, where the level is in the gap and the curves give one under 2.5", "methods_and_checks": ["DFT, in supercells of 120 to 224 sites, with the screened hybrid HSE06, r²SCAN with 1/ε∞ of exact exchange (DD-r²SCAN), the middle-range hybrid HISS and plain r²SCAN. Each has its own band edges and its own curves, along the line between the two charges' minima. A small v is a vacancy. These missed their lab check: half of 16 in HSE06 were 0.12 to 2.3 eV where the measured activation energy is under 0.09, so a high one doesn't show that the real capture is slow."], "members": [{"member": "Re_W in bulk 2H-WSe₂", "note": "Its own record has further notes. HSE06's is over 2.5."}, {"member": "Re_Ga in zinc-blende GaP", "note": "HSE06's is over 2.5."}, {"member": "Re_Ti in rutile TiO₂", "note": "Its own record has further notes. HSE06's, DD-r²SCAN's and HISS's rest on an extended curve."}, {"member": "Re_Zr in monoclinic ZrO₂", "note": "HSE06's is over 2.5."}, {"member": "Re_Hf in monoclinic HfO₂", "note": "HSE06's is over 2.5."}, {"member": "Re_Si in β-Si₃N₄", "note": "HSE06's is over 2.5. r²SCAN's rests on an extended curve."}, {"member": "Re_Mg in rock-salt MgO", "note": "Its own record has further notes. HSE06's is over 2.5."}, {"member": "Re_Si in α-quartz SiO₂", "note": "Its own record has further notes. HSE06's is over 2.5."}, {"member": "Re_Al in α-Al₂O₃", "note": "Its own record has further notes. HSE06's is over 2.5."}]}]}